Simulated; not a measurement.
{"formula": "Cs3AcSb2O6", "space_group": "P-3m1", "property": "orbital make-up of the electronic states", "method": {"name": "r²SCAN+rVV10, with Löwdin's projections of the states", "program": "our DFT code", "known_error": "In our tests on 61 crystals, our DFT code and VASP agreed within 0.05 eV on a centre and 1 point on a share nine times in ten, but another choice of orbitals often changes a share by 10 to 60% of itself, and typically moves a centre by 0.1 eV, or by 0.3 for an early metal's d and 0.7 for a metal's p."}, "notes": ["Our DFT code projects the states on free atoms' orbitals, made orthogonal by Löwdin's method, and our own script averages over energy, so counts and shares are approximate.", "A shell's centre is the mean energy of the middle 80% of its filled states, over all its element's atoms, and its marks are the means around their 10% and 90% points. Its count includes its share of the bonds, so a formally empty shell has one too.", "What a shell has below the lowest energy that is counted, as in the 2s bands of N, O and F, is left out, so its count can be short.", "Energies are from the valence-band top, and states are counted down to −12 eV, or −17 for Cs 5p and Sb 5s. A shell may have gaps between its marks, so its centre is a mean and needn't be a level. Weight in a distant band can pull a mark far out, and the centre too.", "The shares of the highest filled and the lowest empty state are means over any states that are degenerate with them. Those within 0.3 eV can differ, since a flatter band nearby can outweigh that state.", "The empty d shell of Cs isn't projected on, so the other atoms' shares take in part of that weight.", "The d shell of Ac is wide enough to take in part of the neighbours' states, so its weight in the filled states can be too high.", "The f shell of Ac is empty in the free atom, so its count is mixed in from other states, and its weight in the filled states depends much on the projection.", "These states are calculated without spin–orbit coupling, which would split Cs 5p and Sb 5p.", "The remaining notes are on the crystal's structure and ground state.", "The gap in r²SCAN+rVV10 is typically 20 to 30% too narrow, by our tests."], "caution": "Some of these results are doubtful; see the notes after them.", "values": {"filled_shells": {"Cs 5p": {"electrons_per_atom": 5.9, "centre_eV": -7.33, "lower_mark_eV": -7.8, "upper_mark_eV": -6.6}, "Ac 6d": {"electrons_per_atom": 1.3, "centre_eV": -2.89, "lower_mark_eV": -7.3, "upper_mark_eV": -1.0}, "Ac 5f": {"electrons_per_atom": 0.6, "centre_eV": -2.1, "lower_mark_eV": -6.4, "upper_mark_eV": -0.6}, "Sb 5s": {"electrons_per_atom": 1.3, "centre_eV": -6.25, "lower_mark_eV": -8.0, "upper_mark_eV": -0.5}, "Sb 5p": {"electrons_per_atom": 1.8, "centre_eV": -2.79, "lower_mark_eV": -4.7, "upper_mark_eV": -0.4}, "O 2p": {"electrons_per_atom": 5.0, "centre_eV": -1.86, "lower_mark_eV": -4.4, "upper_mark_eV": -0.7}}, "shares_within_0.3_eV_of_the_valence_band_top_percent": {"O 2p": 59, "Sb 5p": 17, "Sb 5s": 11, "Ac 5f": 2, "Ac 6d": 1, "the rest": 9}, "shares_within_0.3_eV_of_the_conduction_band_bottom_percent": {"Sb 5p": 40, "O 2p": 15, "Ac 6d": 2, "Sb 5s": 1, "Ac 5f": 1, "the rest": 42}, "shares_of_the_highest_filled_state_percent": {"O 2p": 60, "Sb 5p": 18, "Sb 5s": 11, "Ac 5f": 3, "the rest": 8}, "shares_of_the_lowest_empty_state_percent": {"Sb 5p": 35, "O 2p": 13, "Ac 6d": 1, "Ac 5f": 1, "the rest": 50}}, "structure": {"cell": {"a": 6.439, "c": 7.886}, "sites": [["Cs", "1a", 0, 0, 0], ["Cs", "2d", "1/3", "2/3", 0.3362], ["Ac", "1b", 0, 0, 0.5], ["Sb", "2d", "1/3", "2/3", 0.8031], ["O", "6i", 0.1805, 0.8195, 0.6857]], "relaxed_in": "r²SCAN+rVV10", "starting_structure": "a calculated one from the Alexandria database"}, "ground_state": {"method": "r²SCAN+rVV10", "program": "our DFT code", "energy_above_hull_meV_per_atom": 0, "magnetic_order": "none"}, "notes_on_the_results": {"notes": ["The highest energy at which Cs 5p holds most of the states is −7.02 eV, with no empty range between that and the next filled states.", "The rest of the states lies in shells that aren't named, such as most elements' outer s, or in no orbital, as between the atoms. At the conduction-band bottom it is so large that the named shells are a poor description. Most metals' empty p shells aren't projected on, so their neighbours' counts and shares take in part of that weight."]}, "run_times": {"this_property": ["Our DFT code, r²SCAN+rVV10 single point with density of states (12 atoms, 100 k-points, 700-point k-mesh for the density of states): 31 s on 16 vCPUs (Intel Xeon)."]}}